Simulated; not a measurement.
{"material": "amorphous Ge₄₀Sb₁₄Te₄₆", "family": "selector and phase-change alloys", "design": {"base": "Te", "second": "Ge", "second_percent": 40, "third": "Sb", "third_percent": 14, "fourth": null, "fourth_percent": 0}, "nominal_atomic_percent": {"Ge": 40.0, "Sb": 14.0, "Te": 46.0}, "method": "A learned potential (a NEP) cooled 6 melts of about 100 atoms (starting temperature 1200 K) at 0.7 K/ps, under 0.3 GPa, and another, PET-MAD, annealed them. r²SCAN+rVV10 then relaxed each glass's atoms and volume at 0 K. The melts were cooled under a load, which was chosen to bring six trial glasses near their measured densities. So fast a quench leaves more disorder than a real glass has, and the composition may really crystallise or unmix. The cells were relaxed in r²SCAN+rVV10 at one k-point, without spin, first by VASP and then more tightly by our DFT code, which moved a cell's atoms by up to 0.29 Å. The density, the neighbours, the spectrum and HSE06's levels are our DFT code's, of the cells as it left them. The moduli, the formation energy and any dielectric constant are VASP's, of the cells as VASP had left them. A cell counts as relaxed if no force is over 0.15 eV/Å. A learned potential proposes how the ions follow a strain or a field, and directions in which it slides are pinned. That can leave one cell's modulus a fifth too high. The moduli are Voigt's averages, an upper bound. Neighbours are counted within 0.4 Å of the sum of their covalent radii but not across four-membered rings, and their means are over the atoms. The mean bond length averages each kind of bond's median. The formation energy is from the elements' crystals and molecules, whose runs had their own cutoff and k-meshes, with no correction. The electrons' responses are plain r²SCAN's. The spectrum is our DFT code's, of independent electrons on a 2×2×2 mesh, with the empty bands raised by HSE06's shift. Tauc's line is fitted where α is 100,000 to 400,000 per cm. The index is at 1550 nm, from that spectrum alone. The index leaves out the defects' absorption, below the Tauc gap or under 0.25 eV in r²SCAN. A nearly gapless cell's index can be a fifth from the others'. In plain r²SCAN the mean gap of the cells is 0.38 eV at Γ, but 0.17 eV on the spectrum's mesh, so a gap at Γ can overstate a cell's band gap.", "check_against_measurements": {"summary": "Against measurements on chalcogenide films and glasses, this method's mean error, and its root-mean-square error in a change, were: density 3% low and 4% (32 cases, and 1 with no value); Young's modulus 14% low and 20% (32 cases); index 7% high and 11% (18 cases); dielectric constant κ 4% high and 24% (8 cases, and 2 with no value); Tauc gap 22% low and 29% (27 cases). Over amorphous materials of all sorts, they were 1% high and 2% for 50 bond lengths, and 1% high and 13% for 53 coordination numbers. Between like materials the Tauc gap did no better than predicting no change. There were too few cases to judge dielectric constant κ. No formation energy or thermal conductivity was compared. The check didn't have our DFT code's relaxation, spectra and levels, so the errors with those are untested.", "properties": {"density": {"bar": "met", "least_change_taken_as_resolved": "10%"}, "Young's modulus": {"bar": "missed, with an error in a change of 20%, against a bar of 13% and 44% for predicting no change", "least_change_taken_as_resolved": "22%"}, "refractive index": {"bar": "missed, with an error in a change of 11%, against a bar of 3.5% and 22% for predicting no change", "least_change_taken_as_resolved": "13%"}, "mean bond length": {"bar": "missed, with an error in a change of 2.7% among films, against a bar of 2% and 22% for predicting no change", "least_change_taken_as_resolved": "4%"}, "mean coordination number": {"bar": "missed, with an error in a change of 13% (15% among films), against a bar of 10% and 69% for predicting no change", "least_change_taken_as_resolved": "17%"}}, "failed": {"Tauc gap, between like materials": "an error in a change of 29%, against a bar of 9% and 24% for predicting no change"}}, "density_g_per_cm3": {"mean": 5.62, "standard_error": 0.014, "cells": 6}, "youngs_modulus_gpa": null, "refractive_index": {"mean": 4.874, "standard_error": 0.09, "cells": 6}, "tauc_gap_ev": {"mean": 0.444, "standard_error": 0.025, "cells": 6}, "mean_coordination": {"mean": 2.973, "standard_error": 0.02, "cells": 6}, "mean_bond_length_angstrom": {"mean": 2.719, "standard_error": 0.011, "cells": 6}, "formation_energy_ev_per_atom": {"mean": 0.07, "standard_error": 0.001, "cells": 6}, "reuss_lower_bound_on_youngs_modulus_gpa": null, "neighbours": {"Ge": {"Ge": {"number": 0.967, "median_distance_angstrom": 2.519}, "Sb": {"number": 0.325, "median_distance_angstrom": 2.712}, "Te": {"number": 2.238, "median_distance_angstrom": 2.712}}, "Sb": {"Ge": {"number": 0.929, "median_distance_angstrom": 2.712}, "Sb": {"number": 0.762, "median_distance_angstrom": 2.911}, "Te": {"number": 1.488, "median_distance_angstrom": 2.89}}, "Te": {"Ge": {"number": 1.946, "median_distance_angstrom": 2.712}, "Sb": {"number": 0.453, "median_distance_angstrom": 2.89}, "Te": {"number": 0.029, "median_distance_angstrom": 2.823}}}, "spectrum": {"note": "Near and below the gap it includes the defect states that so fast a quench leaves. There one cell's transition can dominate, and so coarse a mesh can exaggerate it. Points that those lowest transitions dominate are left out.", "photon_energy_ev": [0.9, 1.4, 1.9, 2.4, 2.9, 3.4], "epsilon_2": [8.896, 14.188, 17.66, 18.647, 18.66, 17.585]}, "each_cells_hse06_gap_between_levels_at_gamma_ev": [0.541, 0.681, 0.625, 0.495, 0.525, 0.543], "hse06_shift_of_the_spectrum_ev": 0.244, "each_cells_refractive_index": [5.113, 4.89, 4.951, 5.022, 4.8, 4.479], "notes_on_the_results": {"why_null": "Values of youngs_modulus_gpa and reuss_lower_bound_on_youngs_modulus_gpa that aren't known to be sound are left out.", "remarks": ["Cell 1 gave no response to a field. The electrons didn't reach self-consistency.", "Cell 3 gave no response to a field. As VASP had left it, its gap in r²SCAN is under 0.25 eV on the spectrum's finer mesh, which is too narrow for a finite field, and its response is left out.", "Cell 4 gave no response to a field. As VASP had left it, its gap in r²SCAN is under 0.25 eV, which is too narrow for a finite field.", "HSE06's highest filled and lowest empty levels at Γ may be a defect's.", "HSE06's shift is how much further apart it puts the six levels on each side of the gap, on average, than r²SCAN does.", "Tauc's line is fitted to the cells' mean r²SCAN spectrum of independent electrons, raised by HSE06's shift, where α is 100,000 to 400,000 cm⁻¹.", "The cells that have a spectrum have a mean density of 5.620 g/cm³.", "These cells' mean spectrum absorbs at the index's wavelength (α is about 60,000 cm⁻¹), so that figure is the real part."]}, "run_times": ["melt and quench on a learned NEP in LAMMPS, and an anneal on PET-MAD-S 1.6, 6 runs (100 atoms): 1,228 to 1,309 s each on 4 vCPUs (AMD EPYC).", "r²SCAN+rVV10 relaxation in our DFT code, 6 runs (100 atoms): 75 to 212 s each on 8 vCPUs (AMD EPYC, Intel Xeon).", "r²SCAN optical spectrum and HSE06 levels in our DFT code, 6 runs (100 atoms): 115 to 369 s each on 16 vCPUs (AMD EPYC, Intel Xeon)."]}